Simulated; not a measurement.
{"formula": "Pd6GaAl5", "space_group": "Immm", "property": "optical response and colour of a metal", "method": {"name": "r²SCAN", "program": "dft", "known_error": "In our tests on 21 metals, its reflectance near 633 nm missed the measured one by 4 percentage points in the median, but by 19 to 28 in copper, TiN and AuAl₂, and in an earlier test by 38 in VN."}, "notes": ["The spectrum is that of independent particles, without local fields or spin–orbit coupling. The free electrons' damping isn't calculated, but taken as 0.1 eV. The transitions between bands are smeared by 0.1 eV, and their lifetimes, which would smooth peaks and dips, are left out.", "A reflectance is a flat surface's at normal incidence, and the colour is that of its mirror reflection in daylight. They and ε are means over polarisations. The film is free-standing and has that mean ε, and the sunlight is AM1.5G. The sphere is far smaller than the wavelength, and a value for a range is a mean over photon energy. The dip is the lowest clear local minimum from 390 to 750 nm, and its place is only rough.", "The lowest plasmon is taken as the first energy at which ε₁ rises through zero with an ε₂ under 2, or under 5 if that zero is sharp. The strongest peak of energy loss can lie far higher. Over 8 eV ε₁ often grazes zero, so the plasmon can be many eV wide, and another zero could have counted. Its energy hasn't been tested against measurement."], "structure": {"cell": {"a": 4.31, "b": 6.131, "c": 12.934}, "sites": [["Pd", "4g", 0, 0.2518, 0], ["Pd", "8l", 0, 0.2492, 0.3324], ["Ga", "2b", 0, 0.5, 0.5], ["Al", "2c", 0.5, 0.5, 0], ["Al", "4i", 0, 0, 0.1677], ["Al", "4j", 0.5, 0, 0.3337]], "relaxed_in": "r²SCAN", "starting_structure": "a calculated one from the Alexandria database"}, "values": {"unscreened_plasma_energy_of_free_electrons_eV": 7.78, "least_unscreened_plasma_energy_over_polarisations_eV": 7.62, "polarisation_of_plasmon_and_onset": "none, as they are those of the mean ε", "lowest_plasmon_eV": 18.15, "interband_onset_eV": null, "reflectance_percent": {"450 nm": 29, "550 nm": 35, "633 nm": 87, "650 nm": 90}, "permittivity_at_633_nm": {"ε1": -6.9, "ε2": 1.5}, "dip_in_reflectance": {"wavelength_nm": 510, "reflectance_percent": 25}, "interband_ε2": {"0.5 eV": 7.7, "0.75 eV": 2.3, "1 eV": 1.1, "1.25 eV": 0.66, "1.5 eV": 0.5, "2 eV": 0.83, "3 eV": 7.7, "5 eV": 5.2}, "plasmonic_quality_−ε1/ε2_at_633_nm": 4.7, "colour_CIELAB": {"L*": 74, "a*": 33, "b*": 22, "C*": 40}, "sunlight_absorbed_by_an_opaque_piece_percent": 25, "daylight_through_a_10_nm_film_percent": 70, "width_of_hyperbolic_range_eV": 0.0, "absorption_of_a_small_sphere_in_water_um2_per_um3": {"400 to 700 nm": 35, "700 to 1350 nm": 1.0}, "mean_interband_ε2_from_800_to_2500_nm": 1.8}, "ground_state": {"method": "r²SCAN", "program": "dft", "energy_above_hull_meV_per_atom": 45, "magnetic_order": "none"}, "notes_on_the_results": {"notes": ["The free electrons' plasma energy is 7.78 eV (7.8 along a, 7.9 along b and 7.6 along c). The mean ε₁ first rises through zero at 2.34 eV, but with an ε₂ of 3.7 that is too damped to count as a plasmon. With such a loss a zero counts only if its width is under a fifth of its energy, and this one's width is 0.65 eV. The lowest zero that is sharp, or has little loss, is the plasmon at 18.15 eV.", "Up to 8 eV, the mean ε₂ of the transitions between bands has local peaks of 9.3 at 3.8 eV and 7.1 at 5.6 eV. It is already over 1 at 0.3 eV, the lowest energy that is looked at, so no onset is given. But it falls under 1 higher up. Counting only energies below 5 eV, it stays there longest from 1.04 eV, and that stretch ends at 2.03 eV. A clear window, in which it stays under 1 just above the plasmon, is looked for only where the plasmon lies under 5 eV.", "Between 0.5 and 5 eV, a small sphere of it in water absorbs with its most prominent peak at 2.10 eV, where its cross-section for each volume is 109 μm² per μm³ and ε is −3.6 + 2.0i. The sphere's plasmon needs ε₁ near −3.5 and a small ε₂."]}, "run_times": {"this_property": ["r²SCAN single point with independent-particle optics (12 atoms, 360 k-points, 180-point k-mesh for the optics, 153 bands, k·p interpolation between the k-points): 2.5 min on 4 vCPUs (AMD EPYC)."]}}